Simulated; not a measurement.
{"formula": "BiPS4", "space_group": "Ibca", "property": "effective masses", "method": {"name": "r²SCAN+rVV10 without spin–orbit coupling or phonons, as the bare bands' conductivity masses, averaged over each edge's carriers at 300 K", "program": "The DFT code and BoltzTraP2 26.3.1", "known_error": "Without spin–orbit coupling, masses in compounds of Tl, Pb, Bi, Po or At can be far off, and in our tests on two lead chalcogenides were about four times the measured ones or more."}, "notes": ["A carrier's mass is the harmonic mean over directions.", "The distance to the next band is the least at one k-point, among the states within 0.1 eV of the edge.", "Spin–orbit coupling on its heavy atoms can change the masses markedly.", "Coordinates of k are in the reciprocal axes of the conventional cell.", "The remaining notes are on the crystal's structure and ground state.", "Without spin–orbit coupling, the gap in r²SCAN+rVV10 of a compound of Pb, Bi or Po can be far wider than the real one, as it is in PbTe and Bi₂Te₃.", "With spin–orbit coupling a gap in r²SCAN+rVV10 is usually too narrow, so it needn't be nearer the real one than the gap without."], "caution": "The crystal's structure or ground state is in some doubt; see the notes after the results.", "structure": {"cell": {"a": 11.058, "b": 10.6, "c": 19.535}, "sites": [["Bi", "8e", 0, 0.25, 0.1059], ["Bi", "8e", 0, 0.25, 0.3624], ["P", "8c", 0.0366, 0, 0.25], ["P", "8d", 0.25, 0.2814, 0], ["S", "16f", 0.0707, 0.0046, 0.6646], ["S", "16f", 0.0958, 0.1108, 0.4964], ["S", "16f", 0.1409, 0.1584, 0.2578], ["S", "16f", 0.2404, 0.1738, 0.0864]], "relaxed_in": "r²SCAN+rVV10", "starting_structure": "a measured one from the Crystallography Open Database"}, "values": {"electron_mass_mₑ": 0.49, "electron_masses_by_direction_mₑ": {"along b": 0.3, "along a": 0.5, "along c": 1.2}, "electron_density_of_states_mass_mₑ": 0.54, "effective_density_of_conduction_states_at_300_K_per_cm3": 1e+19, "conduction_bottom_at": "zone-boundary point k = (0, 0, 1)", "distance_to_the_next_conduction_band_eV": 0.03, "hole_mass_mₑ": 2.3, "hole_masses_by_direction_mₑ": {"along c": 1.3, "along a": 2.7, "along b": 5.8}, "hole_density_of_states_mass_mₑ": 3.9, "effective_density_of_valence_states_at_300_K_per_cm3": 1.9e+20, "valence_top_at": "zone-boundary point k = (0, 0, 1)", "distance_to_the_next_valence_band_eV": 0.0}, "ground_state": {"method": "r²SCAN+rVV10", "program": "dft", "energy_above_hull_meV_per_atom": 0, "magnetic_order": "none"}, "notes_on_the_results": {"notes": ["The remaining notes are on the crystal's structure and ground state.", "An estimate puts this formula's other structure higher. It rests on a stored DFT result in the DFT code's r²SCAN+D4, shifted by a fit to the scale of the DFT code's r²SCAN+rVV10. Only the shift depends on a structure that a learned potential relaxed.", "The ground state's band edges weren't searched for again with spin–orbit coupling, so its gap with that may be too wide."]}, "run_times": {"this_property": ["r²SCAN+rVV10 single point with band energies, 7 runs (48 atoms, 12 k-points): from 17 s (bands at 1 k-point) to 3.4 min (bands at 320 k-points) on 16 vCPUs (AMD EPYC), summing to 11 min.", "BoltzTraP2, band interpolation and Boltzmann transport (48 atoms, 13 bands, 412 irreducible k-points): 10 s on 4 vCPUs (AMD EPYC).", "Together these used 3.0 vCPU-hours."]}}